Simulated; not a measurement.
{"formula": "NH4CN7", "space_group": "P2_1", "property": "band gap", "method": {"name": "HSE06, without phonons or spin–orbit coupling, but for the values that name the coupling", "program": "dft", "known_error": "In our tests on crystals of molecules or rare-gas atoms, HSE06's gap was 2 to 4.6 eV narrower than our G₀W₀'s and 3.8 narrower than one measured band gap, though 0.3 above one edge of absorption."}, "notes": ["HSE06's band edges were sought on its k-mesh, at points where the ground state's bands lie at or near their edges, and where its own levels pointed to a narrower gap. So a place that symmetry doesn't fix is usually taken from those bands, and is only rough.", "Coordinates of k are in the reciprocal axes of the conventional cell."], "structure": {"cell": {"a": 3.695, "b": 6.914, "c": 9.856, "beta": 100.37}, "sites": [["C", "2a", 0.0405, 0, 0.2218], ["H", "2a", 0.3569, 0.8019, 0.6493], ["H", "2a", 0.2983, 0.4374, 0.2669], ["H", "2a", 0.3387, 0.047, 0.6404], ["H", "2a", 0.3597, 0.4245, 0.4406], ["N", "2a", 0.0579, 0.8076, 0.2265], ["N", "2a", 0.0579, 0.2644, 0.6561], ["N", "2a", 0.0805, 0.5768, 0.6703], ["N", "2a", 0.1348, 0.1179, 0.1191], ["N", "2a", 0.1407, 0.4228, 0.5953], ["N", "2a", 0.2574, 0.0351, 0.0265], ["N", "2a", 0.3729, 0.9807, 0.9351], ["N", "2a", 0.4892, 0.4269, 0.3549]], "relaxed_in": "r²SCAN+rVV10", "starting_structure": "a measured one from the Crystallography Open Database"}, "values": {"band_gap_eV": 4.75, "gap_type": "indirect, but nearly direct", "valence_top_at": "zone-boundary point k = (0.5, 0, 0)", "conduction_bottom_at": "near k = (0.25, 0, 0.33)", "least_direct_gap_eV": 4.77, "least_direct_gap_at": "zone-boundary point k = (0.5, 0, 0)", "band_gap_with_spin_orbit_eV": 4.75}, "ground_state": {"method": "r²SCAN+rVV10", "program": "dft", "energy_above_hull_meV_per_atom": 311, "band_gap_eV": 3.76, "magnetic_order": "none"}, "notes_on_the_results": {"notes": ["Spin–orbit coupling doesn't change the gap in r²SCAN on this structure, and so is taken not to change HSE06's.", "The remaining notes are on the crystal's structure and ground state.", "Its volume ends 6% smaller than in the measured structure from which it began. The calculation leaves out thermal and zero-point expansion."]}, "run_times": {"this_property": ["HSE06 single point with band energies (26 atoms, 30 k-points, bands at 7 k-points): 21 s on 16 vCPUs (AMD EPYC).", "r²SCAN single point (26 atoms, 36 k-points): 14 s on 4 vCPUs (AMD EPYC).", "r²SCAN single point (26 atoms, 144 k-points): 11 s on 16 vCPUs (AMD EPYC).", "r²SCAN single point with band energies, 2 runs (26 atoms, 36 k-points): 8 s (bands at 26 k-points) and 14 s (bands at 103 k-points) on 16 vCPUs (AMD EPYC).", "r²SCAN single point with band energies (26 atoms, 36 k-points, bands at 20 k-points): 20 s on 4 vCPUs (AMD EPYC).", "r²SCAN+SOC single point with band energies (26 atoms, 36 k-points, with a search for the band edges over many further k-points): 41 s on 16 vCPUs (AMD EPYC).", "Together these used 28 vCPU-minutes.", "Of these, the runs added for a study of the band edges with spin–orbit coupling (methods run: r²SCAN, r²SCAN+SOC) used 22 vCPU-minutes.", "A calculation may also rest on runs that weren't added for it."]}}